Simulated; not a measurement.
{"formula": "CrRu5Ga4", "space_group": "P4/mmm", "property": "magnetocrystalline anisotropy and orbital moments", "method": {"name": "r²SCAN with spin–orbit coupling, in the projected form, by second variation, summed by tetrahedra", "program": "dft", "known_error": "On 20 ferromagnetic metals in our tests, given their measured structures and orders, it had the measured easy direction for 16 and the anisotropy constant within a factor of two for 10, but another order can reverse its sign. r²SCAN has no unique form for spins that can tilt. On 60 random magnets with small cells, in the DFT code but with smearing, older PAW data and coarser k-meshes, the spin–orbit part in its multicollinear form, which we trust less, differed from the projected form's by a median of 21%, and had the other sign for 6. In the projected form, second variation came within 10% of self-consistent runs for 56 of the 58 of those that had both."}, "notes": ["The anisotropy is for 0 K, and includes the dipolar energy. We haven't tested the orbital moments against measurements.", "An element's sites are numbered as they come in the structure.", "The remaining notes are on the crystal's structure and ground state.", "r²SCAN puts the magnetic metals Cr, Fe and Co too low in energy beside many of their compounds, so one that has been made can seem unstable, most of all where that element is among its competing phases.", "r²SCAN can give a metal moments that are too large, or that the real one lacks, and can choose the wrong order."], "structure": {"cell": {"a": 2.985, "c": 15.029}, "sites": [["Cr", "1a", 0, 0, 0], ["Ru", "1d", 0.5, 0.5, 0.5], ["Ru", "2h", 0.5, 0.5, 0.0984], ["Ru", "2h", 0.5, 0.5, 0.2982], ["Ga", "2g", 0, 0, 0.2004], ["Ga", "2g", 0, 0, 0.3997]], "relaxed_in": "r²SCAN", "starting_structure": "a calculated one from the Alexandria database"}, "values": {"anisotropy_constant_MJ_per_m3": 0.74, "anisotropy_energy_meV_per_magnetic_atom": 0.61, "easy_axis": "c", "direction_is_clear_of_the_k_point_error": true, "orbital_moments_μB": {"spins along c": {"Cr": 0.017, "Ru2": 0.036, "Ru3": 0.011}, "spins along a": {"Cr": 0.004, "Ru2": 0.03, "Ru3": 0.011}}}, "ground_state": {"method": "r²SCAN", "program": "dft", "energy_above_hull_meV_per_atom": 23, "magnetic_order": "antiferromagnetic"}, "notes_on_the_results": {"notes": ["In the calculated order, spins are parallel out to 14.92 Å, and opposed in all of the Cr–Cr pairs at 15.03 Å and in none at 15.22 Å. The real crystal's pattern can be another.", "Spin–orbit coupling is added to the collinear state by second variation. In r²SCAN the spin moments within atomic spheres are Cr ±2.06, Ru2 ±0.28, Ru3 ±0.11 μB.", "The easy axis is c. Spins at right angles to it, along a, cost 0.61 meV per magnetic atom more, so K = 0.74 MJ/m³, to within about 0.06 from the k-points and how they are summed.", "In meV per magnetic atom, the energy along a less that along c is made of +0.58 from spin–orbit coupling in second variation with smearing, +0.08 from removing the smearing and −0.05 from the dipolar fields between the atoms (without a sample's shape). Half the change in each element's spin–orbit energy is Cr −0.13, Ru +0.66, Ga +0.01. That splits what two elements cause together equally between them, and would add up to the first part if second order were exact.", "Orbital moments are means over a site's atoms, projected on orthogonalised (Löwdin) atomic orbitals, in second variation, and positive where parallel to the atom's spin.", "The dipolar part is summed over the spin density of the run without spin–orbit coupling. It leaves out each atom's field on itself, taking an atom to be all the points that lie nearest to it. With touching spheres as the atoms, it would be −0.04 meV per magnetic atom, in place of −0.05.", "In its projected form, r²SCAN sees the spin density only along the direction that is being tested, so a tilt of the spins away from that direction has no exchange field.", "The finest k-mesh has 1,296 points. The directions' energies are summed on it by tetrahedra, which have no smearing but converge more slowly with the k-mesh. The density, the spin and orbital moments and the elements' shares have a Gaussian smearing of 0.1 eV. The PAW data and the cutoff, of 528 eV, are the defaults of the DFT code."]}, "run_times": {"this_property": ["r²SCAN single point (20 atoms, 162 k-points, spin-polarised): 73 s on 8 vCPUs (Intel Xeon).", "NumPy and SciPy, dipolar sum over the spin density: 22 s on 8 vCPUs (Intel Xeon).", "r²SCAN single point with force-theorem magnetic anisotropy, continued from the converged state, 2 runs (20 atoms, 162 k-points, spin-polarised): 5.0 min and 15 min (1,296-point k-mesh for the non-self-consistent bands) on 8 vCPUs (Intel Xeon).", "Together these used 2.9 vCPU-hours."]}}